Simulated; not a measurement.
{"formula": "ScGeSi", "space_group": "Cmcm", "property": "orbital make-up of the electronic states", "method": {"name": "r²SCAN, with Löwdin's projections of the states", "program": "our DFT code", "known_error": "In our tests on 61 crystals, our DFT code and VASP agreed within 0.05 eV on a centre and 1 point on a share nine times in ten, but another choice of orbitals often changes a share by 10 to 60% of itself, and typically moves a centre by 0.1 eV, or by 0.3 for an early metal's d and 0.7 for a metal's p."}, "notes": ["Our DFT code projects the states on free atoms' orbitals, made orthogonal by Löwdin's method, and our own script averages over energy, so counts and shares are approximate.", "A shell's centre is the mean energy of the middle 80% of its filled states, over all its element's atoms, and its marks are the means around their 10% and 90% points. Its count includes its share of the bonds, so a formally empty shell has one too.", "Energies are from the Fermi level, and states are counted down to −17 eV. A shell may have gaps between its marks, so its centre is a mean and needn't be a level. Weight in a distant band can pull a mark far out, and the centre too.", "Densities of states are of both spins, and are converged to about 5%, except beside narrow peaks and in dips. Those at the Fermi level are averaged over about 0.1 eV, so beside a steep edge they take in its tail.", "The rest of the states lies in shells that aren't named, such as most elements' outer s, or in no orbital, as between the atoms. Most metals' empty p shells aren't projected on, so their neighbours' counts and shares take in part of that weight.", "The d shell of Sc is wide enough to take in part of the neighbours' states, so its weight in the filled states and at the Fermi level can be too high."], "values": {"filled_shells": {"Sc 3d": {"electrons_per_atom": 2.0, "centre_eV": -2.01, "lower_mark_eV": -6.8, "upper_mark_eV": -0.4}, "Ge 4s": {"electrons_per_atom": 1.4, "centre_eV": -8.23, "lower_mark_eV": -11.4, "upper_mark_eV": -3.4}, "Ge 4p": {"electrons_per_atom": 2.7, "centre_eV": -3.13, "lower_mark_eV": -8.6, "upper_mark_eV": -0.7}, "Si 3p": {"electrons_per_atom": 2.9, "centre_eV": -3.3, "lower_mark_eV": -7.7, "upper_mark_eV": -1.1}}, "states_at_the_fermi_level_per_eV_per_atom": 0.34, "mean_states_per_eV_per_atom_in_ranges_from_the_fermi_level": {"−1.5 to 0 eV": 0.54, "−0.3 to 0 eV": 0.4, "0 to 0.3 eV": 0.34, "0 to 1.5 eV": 0.31}, "shares_at_the_fermi_level_percent": {"Sc 3d": 47, "Ge 4p": 28, "Si 3p": 17, "Ge 4s": 3, "the rest": 6}, "states_at_the_fermi_level_per_eV_per_atom_of_its_element": {"Sc 3d": 0.48, "Ge 4s": 0.028, "Ge 4p": 0.29, "Si 3p": 0.17}}, "structure": {"cell": {"a": 3.84, "b": 14.855, "c": 3.72}, "sites": [["Sc", "4c", 0, 0.1008, 0.25], ["Ge", "4c", 0, 0.7483, 0.25], ["Si", "4c", 0, 0.4502, 0.25]], "relaxed_in": "r²SCAN", "starting_structure": "a calculated one from the Alexandria database"}, "ground_state": {"method": "r²SCAN", "program": "our DFT code", "energy_above_hull_meV_per_atom": 51, "magnetic_order": "none"}, "notes_on_the_results": {"notes": ["Within 1.5 eV of the Fermi level the density of states, per eV and atom and averaged over about 0.1 eV, is highest (0.62) at −1.10 eV. Within 1.5 eV of the Fermi level it is lowest (0.18) at +1.10 eV."]}, "run_times": {"this_property": ["Our DFT code, r²SCAN single point with density of states (6 atoms, 10×10×10 k-mesh, 18×18×18 k-mesh for the density of states): 20 s on 16 vCPUs (AMD EPYC)."]}}